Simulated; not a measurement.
{"formula": "MoO3", "space_group": "Pnma", "property": "the electronic and static permittivities, Born charges and optical vibrations at Γ", "method": {"name": "the dielectric response, starting from the crystal as relaxed in r²SCAN", "program": "our DFT code", "run_in": "r²SCAN", "as_run": ["Our DFT code calculated the response to a field and the vibrations at Γ by perturbation theory in r²SCAN, for the relaxed crystal."], "by_quantity": ["birefringence: r²SCAN, of the electrons alone, at long wavelengths; in size", "refractive index: r²SCAN, of the electrons alone, at long wavelengths"], "in_general": "Perturbation theory gives the electronic permittivity and, except in most magnets, the Born charges. Where it can't take the ground state's functional, another stands in. Harmonic vibrations give the ions' part. Against measurements, r²SCAN's electronic permittivity was typically 5% off (HSE06's 2%), at worst 31% high or 66% low, and the top frequency 3%. Across 120 crystals, r²SCAN's static permittivity was typically 4% off below 20, and 21% above. Our DFT code gives the electrons' response and force constants. A repeat uses VASP. Our own scripts take slopes where runs give only forces or Berry phases, impose symmetry and sum rules, find the modes, and apply Gonze and Lee's formulas."}, "notes": ["Our DFT code calculated the response to a field and the vibrations at Γ by perturbation theory in r²SCAN, for the relaxed crystal."], "values": {"electronic_permittivity": 4.79, "static_permittivity": 14.4, "refractive_index": 2.19, "birefringence": 0.379, "lowest_optical_vibration_at_Γ_in_cm⁻¹": 33, "highest_vibration_at_Γ_without_the_longitudinal_shift_in_cm⁻¹": 1059, "highest_vibration_at_Γ_with_the_longitudinal_shift_in_cm⁻¹": 1061}, "structure": {"cell": {"a": 14.433, "b": 3.674, "c": 3.922}, "sites": [["Mo", "4c", 0.1012, 0.25, 0.0775], ["O", "4c", 0.0864, 0.25, 0.5186], ["O", "4c", 0.2161, 0.25, 0.0335], ["O", "4c", 0.4363, 0.25, 0.4997]], "relaxed_in": "r²SCAN", "starting_structure": "a measured one from the Crystallography Open Database"}, "notes_on_the_results": {"notes": ["Electronic permittivity ε∞, with the ions held: 3.89 along a, 5.52 along b and 4.98 along c, with a mean of 4.79. Well below the gap and above the vibrations, the mean gives a refractive index of 2.190, and the birefringence is 0.379. Light that passes straight through the layers has indices of 2.231 and 2.350, which differ by 0.119.", "Born charges in e, as means over directions: Mo +6.22 (principal values +4.42, +6.66 and +7.59), O1 −2.19 (principal values −4.81, −1.15 and −0.61), O2 −1.16 (principal values −2.34, −0.57 and −0.56), O3 −2.88 (principal values −5.88, −1.72 and −1.03).", "Static permittivity, with the ions free and the cell held: 5.87 along a, 27.3 along b and 10.2 along c, with a mean of 14.4. For a field straight across the layers it is 5.87. Of the 9.63 that the ions add to the mean, 4.41 comes from the vibration at 260 cm⁻¹ (kinetic energy 70% O and 30% Mo), 2.05 from that at 531 cm⁻¹ (96% O) and 0.81 from that at 789 cm⁻¹ (90% O). The lowest vibration that adds 0.1 or more is at 187 cm⁻¹ (100% O), and adds 0.78. The polar vibrations' mean frequency, weighted by what each adds and taken over inverse squares, is 301 cm⁻¹. That leaves out those under 187 cm⁻¹, which together add only 0.02.", "Optical vibrations at Γ, without the longitudinal shift, run from 33 to 1059 cm⁻¹, and number 45. The lowest one's kinetic energy is 67% Mo and 33% O, and the highest one's 85% O and 15% Mo. With the field that a long polar wave brings, the highest frequency in any direction is 1061 cm⁻¹."]}, "run_times": {"this_calculation": ["Our DFT code, r²SCAN DFPT Γ-point phonons, permittivity and Born charges with their ground state (16 atoms, 50 k-points, 144-point k-mesh for the field's response in a reduced basis): 7.1 min on 16 vCPUs (Intel Xeon)."]}}